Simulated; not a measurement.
{"material": "amorphous Ga₇₀Si₃₀ oxide", "nominal_atomic_percent": {"Ga": 26.42, "O": 62.26, "Si": 11.32}, "how_its_cells_were_made": "The learned potential PET-MAD-S 1.6 cooled 6 melts of about 98 atoms (starting temperature 3700 to 4200 K) at 80 to 92 K/ps, with its pressure corrected to DFT's, to 45% of their starting temperature, and then to 300 K in a few ps. VASP, in r²SCAN+rVV10 without spin, then relaxed each glass's atoms and volume at 0 K. Springs kept the hot anions from pairing. So fast a quench leaves more disorder than a real glass has, and the composition may really crystallise or unmix.", "cell": "Number 4 of 6. One cell's values scatter about the glass's.", "atoms_in_the_cell": {"Ga": 26, "O": 61, "Si": 11}, "structure": {"method": "A learned potential's quench, last relaxed in r²SCAN+rVV10 by our DFT code.", "cubic_cell_side_angstrom": 10.912, "positions_angstrom": {"Ga": [[0.63, 7.28, 9.24], [5.81, 5.94, 10.84], [6.85, 8.45, 2.31], [10.74, 4.74, 4.9], [4.0, 8.46, 0.74], [8.44, 7.52, 10.75], [0.29, 2.25, 10.15], [1.12, 0.7, 4.35], [10.01, 9.89, 1.73], [10.72, 5.1, 0.37], [3.05, 3.14, 3.69], [6.33, 9.13, 9.77], [10.2, 5.08, 8.03], [7.09, 3.96, 6.61], [10.08, 7.64, 6.1], [0.51, 6.63, 2.48], [3.95, 9.51, 3.63], [0.1, 1.73, 1.95], [8.33, 0.86, 10.64], [2.91, 6.11, 4.15], [8.5, 3.27, 9.34], [1.29, 2.66, 6.77], [6.38, 3.01, 1.21], [3.21, 5.13, 1.02], [7.74, 6.37, 4.98], [8.09, 5.59, 2.03]], "O": [[8.34, 8.16, 5.67], [6.9, 6.05, 6.61], [8.32, 1.84, 4.12], [7.7, 4.37, 4.81], [0.84, 1.12, 6.06], [10.19, 6.97, 10.44], [7.37, 2.54, 10.58], [4.45, 9.17, 9.89], [1.14, 5.46, 9.05], [8.39, 4.39, 7.9], [4.8, 2.85, 3.59], [5.05, 7.6, 7.58], [7.35, 10.54, 9.85], [9.36, 0.71, 1.19], [3.18, 4.81, 2.85], [1.59, 2.15, 3.26], [7.81, 3.78, 2.31], [8.37, 10.76, 5.74], [7.72, 5.8, 0.27], [5.32, 3.66, 6.56], [6.11, 0.97, 4.86], [3.85, 5.7, 5.59], [1.21, 1.06, 0.43], [7.67, 2.2, 6.72], [7.01, 9.45, 3.83], [7.24, 6.72, 3.2], [2.81, 3.99, 10.56], [6.44, 7.95, 0.35], [7.37, 7.8, 8.84], [0.16, 9.58, 0.21], [2.2, 8.05, 8.96], [0.02, 3.22, 0.84], [2.09, 10.04, 4.12], [8.58, 8.68, 1.4], [4.15, 0.35, 3.32], [2.2, 10.55, 9.51], [5.9, 5.61, 9.05], [2.64, 9.63, 1.05], [0.14, 4.14, 6.61], [0.08, 8.41, 2.92], [9.57, 6.11, 5.2], [9.59, 1.7, 9.42], [1.06, 5.78, 4.09], [6.25, 1.42, 2.06], [1.41, 2.85, 8.69], [4.26, 8.51, 5.12], [9.99, 4.32, 9.75], [2.76, 3.32, 5.65], [10.06, 3.59, 3.71], [10.37, 6.94, 7.76], [3.26, 4.48, 7.9], [10.79, 0.22, 3.06], [4.07, 6.65, 0.39], [9.89, 5.75, 1.96], [0.66, 8.43, 5.52], [5.3, 4.44, 0.92], [6.24, 9.55, 6.45], [1.39, 5.94, 1.02], [2.48, 7.73, 3.4], [4.95, 8.69, 2.29], [3.72, 9.77, 7.44]], "Si": [[1.56, 10.38, 0.11], [5.39, 1.34, 3.44], [3.9, 4.32, 6.42], [6.36, 6.73, 8.01], [4.78, 8.86, 6.58], [3.11, 9.37, 8.88], [1.26, 8.67, 4.05], [7.6, 1.25, 5.46], [8.46, 3.36, 3.76], [7.45, 9.5, 5.36], [2.25, 4.27, 9.11]]}}, "density": {"method": "The volume that VASP's r²SCAN+rVV10 gave after the learned potential's quench.", "known_error": "It was 4% from the measured density (root mean square) in 45 oxide glasses and dense films.", "g_per_cm3": 3.96}, "thermal_conductivity": {"method": "Calculated by the harmonic theory of Allen and Feldman, in r²SCAN+rVV10 without spin, by our plane-wave PAW DFT code. That relaxed the cell's atoms again at its volume, to 0.003 eV/Å, and found its force constants by perturbation theory, at 500 eV and Γ. They were interpolated to 4×4×4 wavevectors, with the long-ranged forces of the Born charges. A mode's diffusivity sums its couplings to the others by the heat flux, and we gave that sum's delta function a Gaussian's standard deviation of 1.3 meV, which is four spacings of the lower half of the modes. The modes have Bose–Einstein statistics, and the structure is frozen at every temperature. Anharmonicity, the long free paths of sound waves, any electrons' heat and a film's interfaces are left out.", "known_error": "It usually reads low, and it failed its check on films. For about 55 bulk oxide glasses at room temperature, it gave a median 0.8 of the measured value, and 0.65 to 1.1 for eight in ten. About a quarter of those were measured as diffusivities, which we multiplied by our own heat capacities. For 19 oxide and nitride films the median was 0.8 too, but that range was 0.5 to 1.6, and it predicted the changes between one laboratory's films no better than assuming none. In–Zn and In–Ga–Zn oxides read 0.45 to 0.75, and no oxide of Hf or Zr could be checked. Other temperatures are nearly unchecked, and the cold values can be much lower still, as Si₃N₄'s was at 100 K.", "at_300_k_w_per_m_k": 0.703, "along_x_y_and_z_at_300_k_w_per_m_k": [0.705, 0.708, 0.695], "by_temperature_w_per_m_k": {"100 K": 0.409, "150 K": 0.533, "200 K": 0.611, "250 K": 0.665, "300 K": 0.703, "400 K": 0.752, "500 K": 0.78, "600 K": 0.798}}, "dielectric_response": {"method": "Perturbation theory in r²SCAN+rVV10 by our DFT code, on a shifted 2×2×2 mesh, with the ions' part from the harmonic modes at Γ. One soft mode can dominate that part in a cell.", "known_error": "These weren't themselves checked against measurements. In 356 oxide cells both constants were a median 2% above those of a method in VASP, whose static constant erred by about 25% against measured oxides. That one was 1.6 to 1.8 times too high for five of nine films with much La or Zr, and only 0.4 to 0.6 of the four highest measured constants, those of Nb₂O₅, SrTa₂O₆, LaLuO₃ and a bismuth borate.", "electronic_dielectric_constant": 2.91, "static_dielectric_constant": 8.42, "mean_born_charges_e": {"Ga": 2.85, "O": -1.79, "Si": 3.22}}, "run_times": ["r²SCAN+rVV10 relaxation, perturbation theory with a field and Allen–Feldman sums in our DFT code (98 atoms): 549 s on 16 vCPUs (AMD EPYC)."]}